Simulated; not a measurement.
{"formula": "Sc2TeSe2", "space_group": "Immm", "property": "Seebeck coefficient against doping and temperature", "of": {"carriers": "holes"}, "method": {"name": "Boltzmann equation at a constant relaxation time, on HSE06's bands with spin–orbit coupling, as our own script fitted them to its levels and r²SCAN's", "program": "The DFT code and BoltzTraP2 26.3.1", "known_error": "In our tests on 16 doped crystals with gaps under 1 eV in r²SCAN, it missed 66 measured coefficients by 20 μV/K in the median, and nine in ten by under 70."}, "notes": ["Each mass is that of one parabolic band with as many holes and the same conductivity or Seebeck coefficient.", "The values without an axis are for grains of all orientations side by side.", "While one sign of carrier conducts, the coefficient depends on how the relaxation time changes with energy, and not on its length. The second set of values has scattering in proportion to the density of states, which in doped crystals missed measurements by more, nearly always falling short, and sometimes had the wrong sign.", "Doping only moves the Fermi level in the static crystal's bands, which is crude at 10²¹ per cm³. Phonon drag and polarons are left out, and whether the crystal can be so doped or so heated isn't calculated.", "The remaining notes are on the crystal's structure and ground state.", "Without spin–orbit coupling, a narrow gap in r²SCAN+rVV10 of a compound of Sb, Te, Hg or Tl can be too wide as well as too narrow.", "With spin–orbit coupling a gap in r²SCAN+rVV10 is usually too narrow, so it needn't be nearer the real one than the gap without."], "values": {"net_doping_per_cm3": [1e+18, 1e+19, 1e+20, 1e+21], "seebeck_coefficient_microvolt_per_K": {"300 K": [333, 153, 55, 38], "600 K": [439, 250, 120, 69], "900 K": [527, 337, 184, 95]}, "seebeck_coefficient_with_scattering_by_density_of_states_microvolt_per_K": {"300 K": [280, 104, 2, 13], "600 K": [366, 176, 27, 0], "900 K": [427, 233, 64, -8]}, "seebeck_coefficient_by_axis_microvolt_per_K": {"a": {"300 K": [334, 152, 48, 33], "600 K": [433, 243, 107, 60], "900 K": [513, 321, 166, 82]}, "b": {"300 K": [330, 151, 63, 22], "600 K": [440, 251, 120, 51], "900 K": [520, 332, 174, 86]}, "c": {"300 K": [335, 156, 66, 48], "600 K": [453, 266, 147, 84], "900 K": [560, 371, 221, 112]}}, "conductivity_over_relaxation_time_1e18_per_ohm_m_s": {"300 K": [0.1, 0.97, 7.0, 43], "600 K": [0.087, 0.84, 6.6, 40], "900 K": [0.071, 0.69, 5.8, 36]}, "conductivity_over_relaxation_time_by_axis_1e18_per_ohm_m_s": {"a": {"300 K": [0.18, 1.7, 11, 55], "600 K": [0.15, 1.4, 10, 51], "900 K": [0.12, 1.1, 8.8, 46]}, "b": {"300 K": [0.059, 0.55, 4.1, 19], "600 K": [0.05, 0.48, 3.9, 18], "900 K": [0.04, 0.39, 3.3, 17]}, "c": {"300 K": [0.07, 0.67, 5.5, 54], "600 K": [0.063, 0.61, 5.5, 51], "900 K": [0.058, 0.57, 5.3, 46]}}, "undoped_seebeck_coefficient_microvolt_per_K": {"600 K": 250, "900 K": 118}, "undoped_seebeck_coefficient_with_scattering_by_density_of_states_microvolt_per_K": {"600 K": 885, "900 K": 576}, "undoped_seebeck_coefficient_by_axis_microvolt_per_K": {"a": {"600 K": 578, "900 K": 315}, "b": {"600 K": -134, "900 K": -175}, "c": {"600 K": 54, "900 K": 74}}, "undoped_conductivity_over_relaxation_time_1e18_per_ohm_m_s": {"600 K": 6.1e-05, "900 K": 0.005}, "undoped_conductivity_over_relaxation_time_by_axis_1e18_per_ohm_m_s": {"a": {"600 K": 8.6e-05, "900 K": 0.0068}, "b": {"600 K": 4.7e-05, "900 K": 0.0039}, "c": {"600 K": 5.2e-05, "900 K": 0.0044}}, "undoped_carriers_of_each_sign_per_cm3": {"600 K": 450000000000000.0, "900 K": 4.3e+16}, "fermi_level_below_the_valence_band_top_eV": {"300 K": [-0.03, 0.04, 0.21, 0.48], "600 K": [-0.13, 0.0, 0.19, 0.47], "900 K": [-0.26, -0.08, 0.14, 0.44]}, "conductivity_mass_in_electron_masses": {"300 K": [0.28, 0.29, 0.4, 0.66], "600 K": [0.33, 0.34, 0.43, 0.7], "900 K": [0.4, 0.41, 0.48, 0.78]}, "seebeck_mass_in_electron_masses": {"300 K": [0.29, 0.29, 0.4, 1.3], "600 K": [0.33, 0.34, 0.49, 1.2], "900 K": [0.44, 0.46, 0.6, 1.1]}, "highest_power_factor_over_relaxation_time_1e10_W_per_m_K2_s": {"300 K": 7.3, "600 K": 20, "900 K": 34}, "doping_at_that_power_factor_per_cm3": {"300 K": 7e+20, "600 K": 7e+20, "900 K": 7e+20}, "seebeck_coefficient_at_that_power_factor_microvolt_per_K": {"300 K": 49, "600 K": 82, "900 K": 108}, "with_a_coefficient_of_at_least_100_microvolt_per_K": {"highest_power_factor_over_relaxation_time_1e10_W_per_m_K2_s": {"300 K": 2.3, "600 K": 16}, "doping_at_that_power_factor_per_cm3": {"300 K": 1e+19, "600 K": 3e+20}, "seebeck_coefficient_at_that_power_factor_microvolt_per_K": {"300 K": 138, "600 K": 100}}, "gap_of_these_bands_eV": 1.16}, "structure": {"cell": {"a": 3.96, "b": 5.354, "c": 12.522}, "sites": [["Sc", "4i", 0, 0, 0.1687], ["Te", "2b", 0, 0.5, 0.5], ["Se", "4j", 0.5, 0, 0.3142]], "relaxed_in": "r²SCAN+rVV10", "starting_structure": "a calculated one, made by putting other elements into a structure from the Materials Project or the Crystallography Open Database and relaxing it with the learned potential PET-OMat"}, "ground_state": {"method": "r²SCAN+rVV10", "program": "dft", "energy_above_hull_meV_per_atom": 33, "magnetic_order": "none"}, "notes_on_the_results": {"notes": ["The bands are r²SCAN's, corrected by a fit to HSE06's own levels at 54 k-points. Near the edges the fit misses a point that is left out of it by about 2 meV, on average.", "The bands have a gap of 1.16 eV, against a gap of 0.76 eV in r²SCAN with spin–orbit coupling.", "Within 0.3 eV of their top, the valence bands have maxima at Γ (one valley) and at Γ (one valley, 0.21 eV lower).", "The sums count the calculated bands' states within 1.2 eV of the band edges, with BoltzTraP2's limit on the Fermi function's argument (fd._FD_XMAX) set to 60. For the second set, our script finds the mean squared velocity at each energy in bins of 0.005 meV, on up to eight randomly shifted k-meshes.", "BoltzTraP2 interpolated the bands from 364 k-points that symmetry leaves distinct, and misses further points near the edges by about 1 meV. As a check, the sums were repeated with those further points in the interpolation, with other random shifts. That changes the given tables of Seebeck coefficients and conductivities by 2% or less, with a coefficient's size taken as at least 86 μV/K and at most 500.", "The undoped values hang on the gap, and the coefficient above all on the assumption that electrons and holes have the same relaxation time. At 600 and 900 K they hold only for a perfect crystal, since a real one's defects can outnumber so few carriers. At 300 K so few carriers cross the gap that they aren't given.", "The highest power factor is sought among the dopings of 10¹⁷ to 10²¹ per cm³ that give the coefficient the carriers' own sign, and leave the Fermi level within 0.5 eV of the gap. At 300 and 600 K its coefficient is under 100 μV/K in size, so the carriers' own conduction of heat would leave a poor thermoelectric."]}, "run_times": {"this_property": ["r²SCAN single point, 2 runs (5 atoms): 7 s (72 k-points) and 12 s (320 k-points) on 4 vCPUs (AMD EPYC).", "r²SCAN single point with band energies, 2 runs (5 atoms, 72 k-points): 8 s (bands at 28 k-points) and 10 s (bands at 78 k-points) on 4 vCPUs (AMD EPYC).", "r²SCAN+SOC single point with band energies, 3 runs (5 atoms, 72 k-points): from 11 s (bands at 65 k-points) to 17 s (bands at 148 k-points) on 16 vCPUs (AMD EPYC), summing to 44 s.", "r²SCAN+SOC single point with band energies, 3 runs (5 atoms, 72 k-points): from 15 s (bands at 15 k-points) to 26 s (bands at 20 k-points) on 4 vCPUs (AMD EPYC), summing to 56 s.", "Gaussian-process model of a hybrid's correction to the bands, 3 runs: 2 s each on 4 vCPUs (AMD EPYC), summing to 6 s.", "HSE06+SOC single point with band energies, 2 runs (5 atoms, 48 k-points, light settings): 78 s (bands at 17 k-points) and 93 s (bands at 22 k-points) on 16 vCPUs (AMD EPYC).", "BoltzTraP2, band interpolation and Boltzmann transport, 2 runs (5 atoms, 7 bands): 16 s (364 irreducible k-points) and 17 s (404 irreducible k-points) on 4 vCPUs (AMD EPYC).", "BoltzTraP2, band interpolation and search for valleys (5 atoms, 7 bands, 364 irreducible k-points): 5 s on 4 vCPUs (AMD EPYC).", "Together these used 66 vCPU-minutes."]}}